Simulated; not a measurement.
{"series": "W in place of Ni at the grain boundaries of NiSi2 (fluorite)", "what_changes": "the boundary", "about": "These values are gathered from the members' own records, and the series may have further members that aren't given here. A pair of members is compared in the methods that have both. The methods disagree on it if two put it in opposite orders, each by more than any stated margin, and it's otherwise too close to tell if one is within that margin. Signs are counted likewise. A percentage is null where the mean size is within the margin. Agreement between methods doesn't show that they're right.", "quantities": [{"quantity": "segregation energy, in eV: the guest's lowest form at the boundary less its lowest in the bulk, so negative where it's bound", "methods_and_checks": ["r²SCAN relaxations, from a learned potential's search, with the other methods as single points on those structures, scaled to their own lattices. They're at 0 K, with one guest in a small periodic cell. A guest is kept to its named sort of site, in the bulk too, though it may prefer another. In our tests on 6 cases in conducting compounds, twice the area moved the lowest segregation energy by 0.03 eV on average (3% of the mean size, and at most 0.05 eV), and the change in the work of separation by 0.02 eV on average (2% of the mean size, and at most 0.03 eV). Harder searches on other potentials found a form over 0.05 eV lower, in the bulk or at the boundary, in 1 of 20 random cases, and on the faces in 1 of 20. The wider cells were of NiAl, RuAl and TiN, the searches were in those, ZrN and TaN, and neither had a silicide or an antisite. Too few measurements could be compared to pass or fail our segregation energies in conducting compounds. Against the only one, a loosely measured free energy in NiAl, r²SCAN bound the guest too strongly, by 438% of the measured size."], "members": [{"member": "Σ11 (113)[1-10] symmetric tilt boundary", "r²SCAN": -0.73, "PBEsol": -0.77, "RPBE": -0.78}, {"member": "Σ5 (310)[001] symmetric tilt boundary", "r²SCAN": -0.82, "PBEsol": -0.88, "RPBE": -0.82}, {"member": "Σ5 (210)[001] symmetric tilt boundary", "r²SCAN": -1.72, "PBEsol": -1.6, "RPBE": -1.46}], "agreement": {"margin": 0.05, "all methods": {"on_each_member's_sign": {"agree": 3, "disagree": 0}, "on_each_pair's_order": {"agree": 2, "disagree": 0, "too_close_to_tell": 1}}, "PBEsol against r²SCAN": {"on_each_member's_sign": {"agree": 3, "disagree": 0}, "on_each_pair's_order": {"agree": 3, "disagree": 0}, "mean_difference": 0.00667, "mean_absolute_difference_as_percent_of_the_mean_size": 6.7, "mean_absolute_difference_in_changes_between_members_as_percent_of_their_mean_size": 18.2}, "RPBE against r²SCAN": {"on_each_member's_sign": {"agree": 3, "disagree": 0}, "on_each_pair's_order": {"agree": 2, "disagree": 0, "too_close_to_tell": 1}, "mean_difference": 0.07, "mean_absolute_difference_as_percent_of_the_mean_size": 9.5, "mean_absolute_difference_in_changes_between_members_as_percent_of_their_mean_size": 31.3}}}, {"quantity": "change in the ideal work of separation, in eV for each guest, when the boundary is parted into two free faces, with the guest in its lowest form on or just under either face", "methods_and_checks": ["r²SCAN relaxations, from a learned potential's search, with the other methods as single points on those structures, scaled to their own lattices. They're at 0 K, with one guest in a small periodic cell. A guest is kept to its named sort of site, in the bulk too, though it may prefer another. In our tests on 6 cases in conducting compounds, twice the area moved the lowest segregation energy by 0.03 eV on average (3% of the mean size, and at most 0.05 eV), and the change in the work of separation by 0.02 eV on average (2% of the mean size, and at most 0.03 eV). Harder searches on other potentials found a form over 0.05 eV lower, in the bulk or at the boundary, in 1 of 20 random cases, and on the faces in 1 of 20. The wider cells were of NiAl, RuAl and TiN, the searches were in those, ZrN and TaN, and neither had a silicide or an antisite. Too few measurements could be compared to pass or fail our changes to cohesion in conducting compounds. r²SCAN had the right sign for 0 of 2 guests that mechanical tests find to strengthen NiAl's boundaries, or for 2 of 2 with the guest left where the cut finds it. No other compound was checked."], "members": [{"member": "Σ11 (113)[1-10] symmetric tilt boundary", "r²SCAN": 0.7, "PBEsol": 0.74, "RPBE": 0.64}, {"member": "Σ5 (310)[001] symmetric tilt boundary", "note": "A form that counts on the faces moves three or more of the host's atoms by over 0.6 Å in this narrow cell, so its energy may depend on the coverage. So its faces are metastable, and the value of a guest that disturbs them is unsure by up to about 0.9 eV. ", "r²SCAN": -0.04, "PBEsol": -0.23, "RPBE": -0.08}, {"member": "Σ5 (210)[001] symmetric tilt boundary", "r²SCAN": 0.9, "PBEsol": 0.5, "RPBE": 0.45}], "agreement": {"margin": 0.05, "all methods": {"on_each_member's_sign": {"agree": 2, "disagree": 0, "too_close_to_tell": 1}, "on_each_pair's_order": {"agree": 2, "disagree": 1}}, "PBEsol against r²SCAN": {"on_each_member's_sign": {"agree": 2, "disagree": 0, "too_close_to_tell": 1}, "on_each_pair's_order": {"agree": 2, "disagree": 1}, "mean_difference": -0.183, "mean_absolute_difference_as_percent_of_the_mean_size": 38.4, "mean_absolute_difference_in_changes_between_members_as_percent_of_their_mean_size": 46.8}, "RPBE against r²SCAN": {"on_each_member's_sign": {"agree": 2, "disagree": 0, "too_close_to_tell": 1}, "on_each_pair's_order": {"agree": 2, "disagree": 1}, "mean_difference": -0.183, "mean_absolute_difference_as_percent_of_the_mean_size": 33.5, "mean_absolute_difference_in_changes_between_members_as_percent_of_their_mean_size": 43.6}}}]}